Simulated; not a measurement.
{"formula": "Al5As3S3", "space_group": "Pmm2", "property": "piezoelectric response", "method": {"name": "r²SCAN, from the Berry phases and stresses of strained cells, the Born charges and the vibrations at Γ, at 0 K", "program": "dft", "known_error": "In our tests of r²SCAN on three crystals like wurtzite, d₃₃ was 2 to 20% from the measured one, and a soft crystal's coefficients, or those whose electrons' and atoms' parts largely cancel, can be much further off."}, "notes": ["The coefficients are the independent ones of one domain, in Voigt's notation, with x along a and y in the plane of a and b. e is for a held strain, and d for a free crystal. Both change sign in the inverted crystal.", "The remaining notes are on the crystal's structure and ground state.", "The gap in r²SCAN is typically 20 to 30% too narrow, by our tests."], "caution": "Some of these results are doubtful; see the notes after them.", "structure": {"cell": {"a": 3.878, "b": 11.617, "c": 5.583}, "sites": [["Al", "1a", 0, 0, 0], ["Al", "2g", 0, 0.3462, 0.0311], ["Al", "2h", 0.5, 0.1755, 0.5045], ["As", "1c", 0.5, 0, 0.2621], ["As", "2g", 0, 0.178, 0.7641], ["S", "1b", 0, 0.5, 0.8066], ["S", "2h", 0.5, 0.3367, 0.2687]], "relaxed_in": "r²SCAN", "starting_structure": "a calculated one, made by putting other elements into a structure from the Materials Project or the Crystallography Open Database and relaxing it with the learned potential PET-OMat"}, "values": {"largest_longitudinal_e_C_per_m2": 0.17, "largest_longitudinal_d_pC_per_N": 2.9, "largest_shear_d_pC_per_N": 7.3, "size_of_hydrostatic_d_pC_per_N": 0.1, "largest_longitudinal_g_mV_m_per_N": 39.5, "largest_thickness_coupling_k2_percent": 0.4, "largest_shear_thickness_coupling_k2_percent": 2.1, "largest_clamped_film_e31f_C_per_m2": 0.22, "largest_harvesting_figure_GPa": 0.64, "e_C_per_m2": {"e15": -0.13, "e24": -0.21, "e31": -0.02, "e32": -0.03, "e33": 0.02}, "d_pC_per_N": {"d15": -3.1, "d24": -7.3, "d31": -0.3, "d32": -0.4, "d33": 0.5}, "elastic_constants_GPa": {"C11": 124, "C12": 12.6, "C13": 35.1, "C22": 111, "C23": 32.9, "C33": 75.8, "C44": 28.8, "C55": 43.1, "C66": 15.2}}, "ground_state": {"method": "r²SCAN", "program": "dft", "energy_above_hull_meV_per_atom": 25, "magnetic_order": "none"}, "notes_on_the_results": {"notes": ["The longitudinal e is largest in size along (x, y, z) = (0.00, 0.82, 0.57), at −0.17 C/m². Of that, +0.62 comes from the electrons with the atoms held, and −0.79 from the atoms' shifts.", "A plate's most nearly longitudinal thickness vibration has a coupling k² of up to 0.4%, with the plate's normal along (x, y, z) = (0.00, 0.78, 0.62). Along it, the static permittivity with the cell held is 8.1, and the stiffness against stretching is 96 GPa. A shear thickness vibration's k² is up to 2.1%, with the normal along b. Its motion is along (x, y, z) = (0.00, 0.00, 1.00), with an e of 0.21 C/m² in size and a stiffness at zero field of 28.8 GPa. The static permittivity along that normal is 8.0.", "In a film that its substrate holds in the plane, the transverse coefficient e₃₁,f, which is the charge on its faces for a stretch in the plane, is up to 0.22 C/m² in size, with the film's normal along (x, y, z) = (0.00, 0.79, 0.61). With that normal, e₃₁,f is +0.22 C/m² for a stretch along (x, y, z) = (0.00, −0.61, 0.79), against +0.04 for one across that. Of the +0.22, −0.51 comes from the electrons with the atoms held, and +0.73 from the atoms' shifts. The harvesting figure e₃₁,f²/ε is up to 0.64 GPa, with the normal along (x, y, z) = (0.00, 0.79, 0.61), where the film's relative permittivity is 8.1.", "In size, the largest longitudinal d is 2.9 pC/N, along (x, y, z) = (0.00, 0.83, 0.56). The largest voltage coefficient g of a plate with electrodes on its faces, which is d over the free crystal's permittivity, both along its normal, is 39.5 mV m/N, along (x, y, z) = (0.00, 0.83, 0.56). The largest shear coefficient of any cut is 7.3 pC/N in size, with the field along b, and the shear in a plane that contains the field. The hydrostatic coefficient, which is the polarisation that an equal pressure on all sides gives, is 0.1 pC/N in size. For a field along the polar axis, in whichever sense gives the larger result, the least of the three principal strain coefficients is −0.4 pC/N. That is no further from zero than its error of 0.8 pC/N, so its sign isn't settled.", "The electrons' and the atoms' parts largely cancel, so e and the figures that follow from it are rough."]}, "run_times": {"this_property": ["r²SCAN DFPT Γ-point phonons, permittivity and Born charges with their ground state (11 atoms, 64 k-points, further k-points of its own for the field's response): 47 s on 16 vCPUs (AMD EPYC).", "r²SCAN single point with Berry-phase polarisation, 7 runs (11 atoms, 162 k-points): 26 to 36 s each on 4 vCPUs (AMD EPYC), summing to 3.6 min.", "Together these used 27 vCPU-minutes."]}}